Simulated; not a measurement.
{"formula": "Y3Zn2Al", "space_group": "P-3m1", "property": "plasma frequency and Fermi velocity", "method": {"name": "r²SCAN", "program": "The DFT code and BoltzTraP2 26.3.1", "known_error": "In our tests on 28 metals, its plasma frequencies missed the measured ones by 13% in the median and were mostly too high, most of all in the magnets Fe and FeSn, at 1.7 and 2.6 times the measured."}, "notes": ["BoltzTraP2 interpolated the bands from 1429 irreducible k-points. The sums over the Fermi surface are at 300 K, without spin–orbit coupling. The plasma frequency is Drude's, unscreened. All electrons are taken to have one mean free path λ, which isn't calculated. Correlations that make electrons heavier are left out."], "values": {"plasma_frequency_eV": 3.03, "rms_fermi_velocity_1e5_m_per_s": 3.27, "resistivity_times_mean_free_path_1e-16_ohm_m2": 19.8, "lowest_plasma_frequency_eV": 2.96, "highest_plasma_frequency_eV": 3.15, "resistivity_times_mean_free_path_along_best_axis_1e-16_ohm_m2": 18.8, "resistivity_times_mean_free_path_along_worst_axis_1e-16_ohm_m2": 20.3}, "structure": {"cell": {"a": 5.068, "c": 12.407}, "sites": [["Y", "2c", 0, 0, 0.2472], ["Y", "2d", "1/3", "2/3", 0.0803], ["Y", "2d", "1/3", "2/3", 0.5831], ["Zn", "1a", 0, 0, 0], ["Zn", "1b", 0, 0, 0.5], ["Zn", "2d", "1/3", "2/3", 0.8324], ["Al", "2d", "1/3", "2/3", 0.3329]], "relaxed_in": "r²SCAN", "starting_structure": "a calculated one from the Alexandria database"}, "ground_state": {"method": "r²SCAN", "program": "dft", "energy_above_hull_meV_per_atom": 5, "magnetic_order": "none"}, "notes_on_the_results": {"notes": ["The plasma frequency is 2.96 eV in the ab plane and 3.15 along c, with a root mean square of 3.03. On their own k-mesh, these sums have 0.76 states per eV and atom at the Fermi level.", "The resistivity times λ is 20.3 × 10⁻¹⁶ Ω m² in the ab plane and 18.8 along c, with a harmonic mean of 19.8."]}, "run_times": {"this_property": ["r²SCAN single point with band energies, 9 runs (12 atoms, 243 k-points): from 8 s (bands at 31 k-points) to 43 s (bands at 1,429 k-points) on 16 vCPUs (AMD EPYC), summing to 2.8 min.", "BoltzTraP2, band interpolation and Boltzmann transport, 5 runs (12 atoms, 7 bands): from 4 s (31 irreducible k-points) to 18 s (1,429 irreducible k-points) on 4 vCPUs (AMD EPYC), summing to 38 s.", "Together these used 47 vCPU-minutes."]}}